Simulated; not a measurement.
{"formula": "SrCa7Mn7TiO24", "space_group": "R3m", "property": "refractive index and optical absorption", "method": {"name": "r²SCAN+U by independent particles, moved to HSE06's gap, without excitons, local fields, phonons or spin–orbit coupling", "program": "dft", "known_error": "We have no test on magnets, and in our tests on 54 other crystals with direct gaps over 1.2 eV, it missed the refractive index measured below the gap by 3% on average."}, "notes": ["The onsets share the error of HSE06's gap. In our tests on 44 magnetic insulators of 3d metals, HSE06 missed the measured gap, mostly an edge of absorption, by 0.7 eV on average, and was usually too wide.", "The remaining notes are on the crystal's structure and ground state.", "In our tests on oxides, the gap in r²SCAN with a U missed measured ones by 0.5 eV on average, and was about as often too wide as too narrow.", "r²SCAN+U can choose the wrong magnetic order, or give one to a crystal that really has none."], "caution": "Some of these results are doubtful; see the notes after them.", "values": {"refractive_index_at_long_wavelengths": 2.49, "electronic_permittivity": 6.22, "refractive_index_at_589_nm": 2.75, "birefringence_at_long_wavelengths": 0.001, "birefringence_at_589_nm": 0.002, "abbe_number": null, "onset_of_direct_absorption_at_1_per_μm_eV": 2.58, "onset_above_band_gap_eV": 0.6, "onset_of_direct_absorption_at_10_per_μm_eV": 2.71, "direct_absorption_at_589_nm_per_μm": 0.0051, "efficiency_of_an_ideal_solar_cell_0.5_μm_thick_by_direct_absorption_percent": 8.8}, "structure": {"cell": {"a": 10.612, "c": 13}, "sites": [["Sr", "3a", 0, 0, -0.0009], ["Ca", "3a", 0, 0, 0.4959], ["Ca", "9b", 0.1653, 0.8347, 0.3307], ["Ca", "9b", 0.1678, 0.8322, 0.8321], ["Mn", "3a", 0, 0, 0.2489], ["Mn", "9b", 0.1662, 0.8338, 0.581], ["Mn", "9b", 0.1672, 0.8328, 0.0817], ["Ti", "3a", 0, 0, 0.7467], ["O", "9b", 0.0843, 0.9157, 0.1669], ["O", "9b", 0.0845, 0.9155, 0.6628], ["O", "9b", 0.2479, 0.7521, 0.4981], ["O", "9b", 0.2504, 0.7496, 0.9986], ["O", "18c", 0.0004, 0.2532, 0.9983], ["O", "18c", 0.0844, 0.4174, 0.1646]], "relaxed_in": "r²SCAN+U (U = 1.7 eV on Mn and 1.4 eV on Ti)", "starting_structure": "a calculated one from the Materials Project"}, "ground_state": {"method": "r²SCAN+U", "program": "dft", "energy_above_hull_meV_per_atom": 59, "magnetic_order": "ferrimagnetic"}, "notes_on_the_results": {"notes": ["Every transition is moved up by 1.07 eV, which makes the least direct gap 1.98 eV, as in HSE06. That is also its band gap. The calculated cell is nearly 8 copies of a smaller one, whose bands it folds together, so the least direct gap here may be an indirect gap of that smaller cell.", "The transition across r²SCAN+U's least direct gap, at Γ in this cell's folded zone, is forbidden or nearly so: its Kane energy 2|p|²/m is under 0.01 eV. The first transition at that point whose mean Kane energy is 1 eV or more lies 0.68 eV higher.", "Direct absorption that is under 1 per μm, but can still matter in a thick piece, begins at the least direct gap of 1.98 eV.", "The polarisations' onsets lie close together: their spread, from where one reaches 1 per μm to where all do, is 0.01 eV.", "Up to 9 eV, the mean ε₂, smoothed by 0.1 eV, has peaks of 6.8 at 3.4 eV, 8.8 at 5.3 eV and 5.9 at 6.5 eV.", "Light of 589 nm lies above the direct gap, so the index there is the real part of a complex one, which we haven't tested and which can change fast with the wavelength. The mean index rises by 0.3923 from 656 to 486 nm, for an Abbe number of 4.5, which doesn't count, since the crystal absorbs at or near those wavelengths.", "Sunlight (AM1.5G) offers 15.0 mA/cm² above the band gap of 1.98 eV, of which a film 500 nm thick on a mirror, with no reflection at its front, absorbs 5.8. With only the radiative loss of a perfect absorber with that gap, a film's efficiency would be 8.8%. That is as uncertain as the absorption near the edge.", "The shift exceeds the gap that it corrects, so the strength of the absorption near the edge is uncertain. Where that absorption is strong, the index is uncertain too, even at long wavelengths. In a magnet one shift for all transitions is crude, and those within an ion's own shell, which colour many such crystals, are missing."]}, "run_times": {"this_property": ["HSE06 single point with band energies (40 atoms, 3×3×3 k-mesh, bands at 2 k-points, spin-polarised): 83 s on 32 vCPUs (AMD EPYC).", "r²SCAN+U single point with independent-particle optics (40 atoms, 108 k-points, 353 bands, k·p interpolation between the k-points, spin-polarised): 2.1 min on 16 vCPUs (AMD EPYC).", "r²SCAN+U single point with independent-particle optics (40 atoms, 108 k-points, 1 k-point for the optics, 129 empty bands, spin-polarised): 84 s on 16 vCPUs (AMD EPYC).", "Together these used 1.7 vCPU-hours."]}}